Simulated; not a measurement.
{"formula": "MgIrAs", "space_group": "P-62m", "property": "plasma frequency and Fermi velocity", "method": {"name": "r²SCAN", "program": "The DFT code and BoltzTraP2 26.3.1", "known_error": "In our tests on 28 metals, its plasma frequencies missed the measured ones by 13% in the median and were mostly too high, most of all in the magnets Fe and FeSn, at 1.7 and 2.6 times the measured."}, "notes": ["BoltzTraP2 interpolated the bands from 126 irreducible k-points. The sums over the Fermi surface are at 300 K, without spin–orbit coupling. The plasma frequency is Drude's, unscreened. All electrons are taken to have one mean free path λ, which isn't calculated. Correlations that make electrons heavier are left out."], "caution": "Some of these results are doubtful; see the notes after them.", "values": {"plasma_frequency_eV": 4.44, "rms_fermi_velocity_1e5_m_per_s": 7.37, "resistivity_times_mean_free_path_1e-16_ohm_m2": 19.8, "lowest_plasma_frequency_eV": 1.68, "highest_plasma_frequency_eV": 7.31, "resistivity_times_mean_free_path_along_best_axis_1e-16_ohm_m2": 7.48, "resistivity_times_mean_free_path_along_worst_axis_1e-16_ohm_m2": 115}, "structure": {"cell": {"a": 6.547, "c": 3.89}, "sites": [["Mg", "3f", 0.4204, 0, 0], ["Ir", "3g", 0.7554, 0, 0.5], ["As", "1a", 0, 0, 0], ["As", "2d", "1/3", "2/3", 0.5]], "relaxed_in": "r²SCAN", "starting_structure": "a calculated one from the Alexandria database"}, "ground_state": {"method": "r²SCAN", "program": "dft", "energy_above_hull_meV_per_atom": 80, "magnetic_order": "none"}, "notes_on_the_results": {"notes": ["The plasma frequency is 1.68 eV in the ab plane and 7.31 along c, with a root mean square of 4.44. On their own k-mesh, these sums have 0.22 states per eV and atom at the Fermi level.", "The resistivity times λ is 115 × 10⁻¹⁶ Ω m² in the ab plane and 7.48 along c, with a harmonic mean of 19.8.", "Its free electrons move almost only along one direction. Such a metal often opens a gap by a Peierls distortion, which needs a larger cell or less symmetry than the relaxation allows."]}, "run_times": {"this_property": ["r²SCAN single point with band energies, 2 runs (9 atoms, 360 k-points): 42 s (bands at 56 k-points) and 47 s (bands at 126 k-points) on 4 vCPUs (Intel Xeon).", "r²SCAN single point with band energies (9 atoms, 360 k-points, bands at 320 k-points): 27 s on 16 vCPUs (Intel Xeon).", "BoltzTraP2, band interpolation and Boltzmann transport, 2 runs (9 atoms, 6 bands): 3 s (126 irreducible k-points) and 4 s (56 irreducible k-points) on 4 vCPUs (AMD EPYC).", "Together these used 14 vCPU-minutes."]}}